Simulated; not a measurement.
{"material": "amorphous Hf₀.₆Ga₀.₄O₁.₈ on Si", "family": "amorphous insulators on silicon, germanium and other cubic channels", "design": {"channel": "Si", "host": "Hf", "guest": "Ga", "share": 0.4, "nitrogen": 0}, "what": "one periodic stack of amorphous Hf₀.₆Ga₀.₄O₁.₈ and Si(001), with two interfaces", "formula": "Ga16Hf24O88Si88", "method": "A stack is periodic, with two abrupt interfaces on Si(001), and has no native oxide, interlayer, hydrogen or fixed charge. The insulator has just enough extra anions to take the electrons of the faces' cut bonds. The insulator was melted and quenched between the faces by the learned potential PET-MAD, with every mass set to 25 u, under restraints that keep the channel whole, its back bonds free of anions, the anions apart and the film unpolarised. Then r²SCAN relaxed it for up to about eight steps at one k-point, with the channel's inner planes held, and lined up the two sides by the potentials at their atoms. The insulator's edges are medians over 6 cells of the glass alone, which PET-MAD quenched and r²SCAN relaxed. They are from PBE0 with 1/ε∞ of exact exchange, in one snapshot of PET-MAD's zero-point and 300 K vibrations. The channel's edges are HSE06's at r²SCAN's lattice, with the valence edge raised as spin–orbit coupling raises r²SCAN's. The code is our DFT code, but for the channel's lattice and spin–orbit shift and the glass's ε∞, which are VASP's.", "check_against_measurements": {"summary": "This method failed its check, against internal photoemission from one group on 12 channels and photoemission from seven groups on silicon. Between channels, a change in the insulator's conduction edge over the channel's valence edge was 0.68 eV off (root mean square), where 0.5 was allowed and predicting no change gives 0.70. A change of insulator was 0.69 eV off for electrons, against 0.64, and 0.87 for holes, against 0.92. Without silica, both were about twice as far off as predicting no change. Against internal photoemission, the conduction edges of insulators other than silica lay 0.5 eV too low on silicon, on average, and 0.5 eV too high on germanium. Barriers for holes were 0.7 eV too high on average, and Al₂O₃'s and HfO₂'s on silicon 0.9 to 2.3 eV too high. Nine of the alloy channels weren't compared, SiGe among them. The channel's gap, which the barrier for electrons subtracts, is unchecked, as are the density, the permittivity and the bonds.", "properties": {}}, "caveats": ["The potential feels no long-range field, and it sets where the ions near the interface end up, and so the interface's dipole. Melting eight pairs again in r²SCAN moved their mean barriers by up to 0.7 eV, and the standard errors leave that out.", "A stack has a gap if r²SCAN gives it over 0.3 eV at its one k-point. The others are averaged in, and the mean is unsound if they are the majority.", "By our own rule, a cell is partly crystallised if its cations' strongest Bragg peak is over half a perfect crystal's. Glassy ones have 0.15 to 0.4 of it, and some lie between.", "The hybrid's gaps of these glasses can miss those of real films by about 2 eV either way. Silica's is 9.9 eV against a measured 8.9 (Afanas'ev and Stesmans, 2000)."], "against_photoemission": "This very pair wasn't compared. In the check's HfO₂ on Si, the insulator's conduction edge over the channel's valence edge is 0.65 eV below the median of 3 series of measurements (whose values span 0.1 eV), and the barrier for holes is 1.12 eV above the median of 6 series of measurements (whose values span 0.6 eV). In the check's Hf₀.₇Si₀.₃O₂ on Si, the insulator's conduction edge over the channel's valence edge is 0.37 eV below the median of 2 series of measurements (whose values span 0.5 eV), and the barrier for holes is 1.20 eV above the median of 2 series of measurements (whose values span 0.6 eV). In the check's Hf₀.₉Si₀.₁O₂ on Si, the insulator's conduction edge over the channel's valence edge is 0.25 eV below one group's measured value, and the barrier for holes is 0.63 eV above one group's measured value. This design may miss by another amount.", "this_stack": {"electron_barrier_ev": 0.311, "hole_barrier_ev": 4.348, "r2scan_gap_at_one_k_point_ev": 0.785}, "mean_of_all_stacks": {"electron_barrier_ev": 0.793, "hole_barrier_ev": 3.866, "percent_with_a_gap": 90.0}, "partly_crystallised": false, "strongest_bragg_peak_of_the_cations": 0.203, "mean_atom_of_the_channel_faces": {"bonds_to_insulator_anions": 2.0, "bonds_to_insulator_cations": 0.0, "bonds_along_the_face": 0.0, "share_with_under_four_bonds": 0.0}, "largest_force_left_ev_angstrom": 0.114, "quench_ps": 13.8, "structure_from_learned_potential": {"lattice_angstrom": [[10.88, 0.0, 0.0], [0.0, 10.88, 0.0], [0.0, 0.0, 31.411]], "sites_fractional": [["Si", 0.0161, 0.0306, 0.4339], ["Si", 0.2372, 0.2238, 0.4345], ["Si", 0.0323, 0.521, 0.4306], ["Si", 0.2269, 0.7375, 0.4364], ["Si", 0.5276, 0.0122, 0.4325], ["Si", 0.7259, 0.2265, 0.4347], ["Si", 0.5249, 0.5335, 0.4373], ["Si", 0.7409, 0.735, 0.435], ["Si", 0.1383, 0.3747, 0.3901], ["Si", 0.379, 0.119, 0.3908], ["Si", 0.1214, 0.8792, 0.3923], ["Si", 0.3772, 0.6334, 0.3932], ["Si", 0.6209, 0.3772, 0.394], ["Si", 0.8742, 0.132, 0.3896], ["Si", 0.6352, 0.8745, 0.3893], ["Si", 0.8809, 0.6259, 0.3909], ["Si", 0.0032, 0.2556, 0.347], ["Si", 0.2506, 0.998, 0.3474], ["Si", 0.0002, 0.7535, 0.3471], ["Si", 0.258, 0.504, 0.3474], ["Si", 0.4988, 0.2523, 0.348], ["Si", 0.755, 0.0021, 0.3461], ["Si", 0.5017, 0.7533, 0.3474], ["Si", 0.7506, 0.4987, 0.3486], ["Si", 0.125, 0.125, 0.3031], ["Si", 0.375, 0.375, 0.3031], ["Si", 0.125, 0.625, 0.3031], ["Si", 0.375, 0.875, 0.3031], ["Si", 0.625, 0.125, 0.3031], ["Si", 0.875, 0.375, 0.3031], ["Si", 0.625, 0.625, 0.3031], ["Si", 0.875, 0.875, 0.3031], ["Si", 0.0, 0.0, 0.2598], ["Si", 0.25, 0.25, 0.2598], ["Si", 0.0, 0.5, 0.2598], ["Si", 0.25, 0.75, 0.2598], ["Si", 0.5, 0.0, 0.2598], ["Si", 0.75, 0.25, 0.2598], ["Si", 0.5, 0.5, 0.2598], ["Si", 0.75, 0.75, 0.2598], ["Si", 0.125, 0.375, 0.2165], ["Si", 0.375, 0.125, 0.2165], ["Si", 0.125, 0.875, 0.2165], ["Si", 0.375, 0.625, 0.2165], ["Si", 0.625, 0.375, 0.2165], ["Si", 0.875, 0.125, 0.2165], ["Si", 0.625, 0.875, 0.2165], ["Si", 0.875, 0.625, 0.2165], ["Si", 0.0, 0.25, 0.1732], ["Si", 0.25, 0.0, 0.1732], ["Si", 0.0, 0.75, 0.1732], ["Si", 0.25, 0.5, 0.1732], ["Si", 0.5, 0.25, 0.1732], ["Si", 0.75, 0.0, 0.1732], ["Si", 0.5, 0.75, 0.1732], ["Si", 0.75, 0.5, 0.1732], ["Si", 0.125, 0.125, 0.1299], ["Si", 0.375, 0.375, 0.1299], ["Si", 0.125, 0.625, 0.1299], ["Si", 0.375, 0.875, 0.1299], ["Si", 0.625, 0.125, 0.1299], ["Si", 0.875, 0.375, 0.1299], ["Si", 0.625, 0.625, 0.1299], ["Si", 0.875, 0.875, 0.1299], ["Si", 0.0028, 0.9959, 0.0846], ["Si", 0.2533, 0.2454, 0.0854], ["Si", 0.9995, 0.5004, 0.0869], ["Si", 0.2497, 0.7486, 0.0853], ["Si", 0.5051, 0.9938, 0.0862], ["Si", 0.7498, 0.2477, 0.0875], ["Si", 0.502, 0.4964, 0.0852], ["Si", 0.7519, 0.7475, 0.0847], ["Si", 0.1241, 0.3731, 0.0448], ["Si", 0.3776, 0.1129, 0.0424], ["Si", 0.1205, 0.8649, 0.0386], ["Si", 0.3787, 0.6233, 0.0423], ["Si", 0.6237, 0.3638, 0.0422], ["Si", 0.8718, 0.1219, 0.0442], ["Si", 0.629, 0.8701, 0.0401], ["Si", 0.8728, 0.618, 0.0409], ["Si", 0.975, 0.2701, 0.0037], ["Si", 0.2754, 0.9654, 0.9989], ["Si", 0.0166, 0.7116, 0.9937], ["Si", 0.2325, 0.5137, 0.0022], ["Si", 0.5263, 0.2102, 0.9991], ["Si", 0.7406, 0.0123, 0.9972], ["Si", 0.4858, 0.7616, 0.9965], ["Si", 0.7655, 0.4697, 0.9992], ["Ga", 0.8946, 0.3537, 0.6929], ["Ga", 0.3654, 0.2543, 0.6844], ["O", 0.3696, 0.5427, 0.8105], ["O", 0.138, 0.6757, 0.7512], ["O", 0.5798, 0.7364, 0.8604], ["O", 0.2749, 0.8997, 0.5785], ["O", 0.818, 0.2993, 0.8133], ["O", 0.1326, 0.2973, 0.8005], ["O", 0.3803, 0.8646, 0.9855], ["O", 0.682, 0.4838, 0.6609], ["Hf", 0.4307, 0.9847, 0.6863], ["Hf", 0.1224, 0.1205, 0.9179], ["O", 0.4227, 0.0847, 0.5426], ["Hf", 0.3691, 0.3544, 0.9165], ["O", 0.9564, 0.8413, 0.5639], ["O", 0.4525, 0.3861, 0.6686], ["Hf", 0.2164, 0.6685, 0.813], ["O", 0.6337, 0.1131, 0.9843], ["O", 0.754, 0.303, 0.7231], ["O", 0.5425, 0.3127, 0.7798], ["O", 0.6005, 0.9297, 0.6959], ["Ga", 0.9277, 0.7821, 0.6166], ["O", 0.6786, 0.0654, 0.7746], ["O", 0.3365, 0.8989, 0.7374], ["O", 0.5864, 0.4946, 0.585], ["O", 0.7828, 0.2741, 0.4788], ["O", 0.3949, 0.285, 0.852], ["Hf", 0.033, 0.2553, 0.5993], ["O", 0.1982, 0.0532, 0.8525], ["O", 0.97, 0.2145, 0.7172], ["O", 0.2692, 0.7955, 0.4825], ["Hf", 0.9711, 0.0054, 0.6782], ["O", 0.9249, 0.8432, 0.8619], ["O", 0.0296, 0.8309, 0.666], ["O", 0.7074, 0.9928, 0.5494], ["O", 0.875, 0.3719, 0.9864], ["O", 0.9667, 0.5793, 0.8159], ["Ga", 0.2403, 0.2218, 0.8361], ["O", 0.3532, 0.1173, 0.6457], ["O", 0.1426, 0.6483, 0.8688], ["O", 0.5261, 0.9493, 0.6196], ["Hf", 0.3361, 0.7446, 0.6161], ["O", 0.9876, 0.5001, 0.7036], ["O", 0.0341, 0.2048, 0.9625], ["O", 0.371, 0.7728, 0.8119], ["O", 0.0752, 0.3836, 0.5515], ["Hf", 0.5754, 0.0798, 0.5782], ["O", 0.1251, 0.1285, 0.4464], ["O", 0.9548, 0.9938, 0.4791], ["Ga", 0.5213, 0.1381, 0.7759], ["O", 0.969, 0.7264, 0.9445], ["O", 0.7541, 0.7073, 0.6049], ["O", 0.2084, 0.2684, 0.8963], ["Hf", 0.3768, 0.8817, 0.5222], ["O", 0.7014, 0.5171, 0.9561], ["O", 0.4633, 0.1395, 0.719], ["O", 0.2996, 0.2628, 0.479], ["O", 0.2128, 0.665, 0.6612], ["Hf", 0.8338, 0.1648, 0.768], ["Ga", 0.5888, 0.6097, 0.6863], ["Ga", 0.233, 0.0456, 0.6098], ["O", 0.6193, 0.5087, 0.8254], ["O", 0.4764, 0.5089, 0.4859], ["Ga", 0.4725, 0.408, 0.8248], ["O", 0.198, 0.1733, 0.5715], ["O", 0.4521, 0.74, 0.5535], ["O", 0.8114, 0.9565, 0.9563], ["Hf", 0.3049, 0.9539, 0.8017], ["O", 0.9171, 0.2052, 0.5568], ["O", 0.8053, 0.5787, 0.8806], ["Hf", 0.9058, 0.3521, 0.517], ["O", 0.6248, 0.8137, 0.7857], ["O", 0.8958, 0.3582, 0.6342], ["O", 0.9776, 0.4508, 0.4708], ["O", 0.1468, 0.8516, 0.8112], ["O", 0.5515, 0.5617, 0.7412], ["O", 0.614, 0.2312, 0.6066], ["O", 0.3583, 0.3781, 0.5571], ["Hf", 0.6645, 0.8335, 0.6405], ["Ga", 0.603, 0.9041, 0.8386], ["O", 0.0714, 0.092, 0.6327], ["O", 0.2905, 0.595, 0.5794], ["Hf", 0.7317, 0.8792, 0.7388], ["Ga", 0.0348, 0.9713, 0.8354], ["Hf", 0.9503, 0.6215, 0.7538], ["O", 0.8866, 0.7848, 0.7514], ["O", 0.2868, 0.4551, 0.9589], ["Ga", 0.3186, 0.2226, 0.5339], ["O", 0.4869, 0.4809, 0.8933], ["O", 0.9804, 0.077, 0.793], ["Ga", 0.5693, 0.3768, 0.6287], ["O", 0.2971, 0.1276, 0.781], ["O", 0.4792, 0.9408, 0.4747], ["Hf", 0.9675, 0.6796, 0.8836], ["O", 0.6261, 0.1185, 0.4476], ["O", 0.4968, 0.7067, 0.6481], ["O", 0.8163, 0.4701, 0.5508], ["O", 0.5388, 0.7078, 0.9519], ["Hf", 0.7994, 0.5254, 0.6083], ["O", 0.7864, 0.7905, 0.4803], ["O", 0.1297, 0.6144, 0.9879], ["O", 0.2893, 0.8848, 0.6579], ["Hf", 0.5229, 0.6626, 0.8025], ["Hf", 0.4553, 0.5444, 0.5464], ["Hf", 0.8506, 0.9121, 0.5212], ["Ga", 0.2109, 0.4459, 0.5777], ["Hf", 0.8076, 0.4737, 0.8249], ["O", 0.4775, 0.01, 0.8179], ["Hf", 0.1341, 0.1849, 0.7514], ["O", 0.1296, 0.6269, 0.4472], ["O", 0.4648, 0.2542, 0.9544], ["O", 0.8273, 0.9209, 0.6406], ["Hf", 0.6163, 0.602, 0.9084], ["O", 0.9759, 0.0546, 0.8866], ["O", 0.7903, 0.5195, 0.763], ["Ga", 0.0905, 0.5432, 0.6566], ["O", 0.1131, 0.9919, 0.7201], ["O", 0.1505, 0.4036, 0.6307], ["O", 0.2247, 0.0179, 0.9538], ["O", 0.2209, 0.277, 0.709], ["Ga", 0.6468, 0.4154, 0.7462], ["O", 0.7011, 0.9952, 0.8697], ["O", 0.9649, 0.6118, 0.6227], ["O", 0.6355, 0.6323, 0.4454], ["Ga", 0.8359, 0.9637, 0.8993], ["O", 0.8371, 0.0215, 0.7205], ["O", 0.7094, 0.7314, 0.694], ["Hf", 0.1802, 0.8172, 0.706]]}, "structure_after_r2scan": {"lattice_angstrom": [[10.88, 0.0, 0.0], [0.0, 10.88, 0.0], [0.0, 0.0, 31.411]], "sites_fractional": [["Si", 0.0139, 0.0334, 0.4332], ["Si", 0.2339, 0.2262, 0.433], ["Si", 0.0312, 0.5233, 0.4296], ["Si", 0.2228, 0.7397, 0.4349], ["Si", 0.527, 0.0138, 0.4321], ["Si", 0.7225, 0.2292, 0.4336], ["Si", 0.5217, 0.5371, 0.4361], ["Si", 0.7385, 0.7356, 0.434], ["Si", 0.1358, 0.3763, 0.3896], ["Si", 0.3771, 0.1195, 0.391], ["Si", 0.1177, 0.8811, 0.3919], ["Si", 0.3748, 0.6363, 0.3928], ["Si", 0.6174, 0.3791, 0.3937], ["Si", 0.872, 0.1342, 0.3896], ["Si", 0.6339, 0.8756, 0.3893], ["Si", 0.8792, 0.6268, 0.3907], ["Si", 0.0025, 0.2553, 0.3466], ["Si", 0.2497, 0.998, 0.3471], ["Si", 0.9992, 0.753, 0.3466], ["Si", 0.2573, 0.5043, 0.3469], ["Si", 0.4981, 0.2517, 0.3477], ["Si", 0.7546, 0.0025, 0.3459], ["Si", 0.5016, 0.7538, 0.3469], ["Si", 0.7495, 0.499, 0.3483], ["Si", 0.125, 0.125, 0.3031], ["Si", 0.375, 0.375, 0.3031], ["Si", 0.125, 0.625, 0.3031], ["Si", 0.375, 0.875, 0.3031], ["Si", 0.625, 0.125, 0.3031], ["Si", 0.875, 0.375, 0.3031], ["Si", 0.625, 0.625, 0.3031], ["Si", 0.875, 0.875, 0.3031], ["Si", 0.0, 0.0, 0.2598], ["Si", 0.25, 0.25, 0.2598], ["Si", 0.0, 0.5, 0.2598], ["Si", 0.25, 0.75, 0.2598], ["Si", 0.5, 0.0, 0.2598], ["Si", 0.75, 0.25, 0.2598], ["Si", 0.5, 0.5, 0.2598], ["Si", 0.75, 0.75, 0.2598], ["Si", 0.125, 0.375, 0.2165], ["Si", 0.375, 0.125, 0.2165], ["Si", 0.125, 0.875, 0.2165], ["Si", 0.375, 0.625, 0.2165], ["Si", 0.625, 0.375, 0.2165], ["Si", 0.875, 0.125, 0.2165], ["Si", 0.625, 0.875, 0.2165], ["Si", 0.875, 0.625, 0.2165], ["Si", 0.0, 0.25, 0.1732], ["Si", 0.25, 0.0, 0.1732], ["Si", 0.0, 0.75, 0.1732], ["Si", 0.25, 0.5, 0.1732], ["Si", 0.5, 0.25, 0.1732], ["Si", 0.75, 0.0, 0.1732], ["Si", 0.5, 0.75, 0.1732], ["Si", 0.75, 0.5, 0.1732], ["Si", 0.125, 0.125, 0.1299], ["Si", 0.375, 0.375, 0.1299], ["Si", 0.125, 0.625, 0.1299], ["Si", 0.375, 0.875, 0.1299], ["Si", 0.625, 0.125, 0.1299], ["Si", 0.875, 0.375, 0.1299], ["Si", 0.625, 0.625, 0.1299], ["Si", 0.875, 0.875, 0.1299], ["Si", 0.0017, 0.9975, 0.0849], ["Si", 0.252, 0.247, 0.0856], ["Si", 0.9987, 0.5013, 0.0868], ["Si", 0.2488, 0.7498, 0.0855], ["Si", 0.5033, 0.9957, 0.0862], ["Si", 0.7487, 0.2488, 0.0875], ["Si", 0.5009, 0.4979, 0.0855], ["Si", 0.751, 0.7487, 0.085], ["Si", 0.1238, 0.3745, 0.0443], ["Si", 0.375, 0.1155, 0.0423], ["Si", 0.1195, 0.8679, 0.0389], ["Si", 0.3779, 0.6252, 0.0424], ["Si", 0.6216, 0.3663, 0.0422], ["Si", 0.8713, 0.1233, 0.0441], ["Si", 0.6279, 0.8722, 0.0405], ["Si", 0.8709, 0.62, 0.0407], ["Si", 0.9719, 0.2737, 0.0044], ["Si", 0.274, 0.9677, 0.9993], ["Si", 0.0165, 0.7151, 0.9954], ["Si", 0.2307, 0.5182, 0.0029], ["Si", 0.5246, 0.2127, 0.0001], ["Si", 0.737, 0.0158, 0.9982], ["Si", 0.4833, 0.7663, 0.9977], ["Si", 0.7635, 0.4716, 0.9998], ["Ga", 0.8847, 0.3686, 0.6933], ["Ga", 0.3533, 0.2672, 0.6834], ["O", 0.3655, 0.5544, 0.8115], ["O", 0.1338, 0.6885, 0.7512], ["O", 0.5745, 0.7455, 0.8598], ["O", 0.2667, 0.9111, 0.5783], ["O", 0.8144, 0.3137, 0.813], ["O", 0.1261, 0.3082, 0.8022], ["O", 0.3785, 0.8679, 0.9847], ["O", 0.6728, 0.4946, 0.6593], ["Hf", 0.4226, 0.9987, 0.686], ["Hf", 0.1194, 0.1252, 0.9191], ["O", 0.4148, 0.0941, 0.5413], ["Hf", 0.3685, 0.3595, 0.918], ["O", 0.9485, 0.8508, 0.5639], ["O", 0.4373, 0.3976, 0.665], ["Hf", 0.2098, 0.6791, 0.8134], ["O", 0.6313, 0.1165, 0.9842], ["O", 0.7449, 0.3189, 0.724], ["O", 0.5354, 0.3251, 0.7816], ["O", 0.5924, 0.9432, 0.6941], ["Ga", 0.9189, 0.7918, 0.6163], ["O", 0.6688, 0.0807, 0.7729], ["O", 0.3289, 0.9138, 0.7372], ["O", 0.5778, 0.5053, 0.5836], ["O", 0.7767, 0.2804, 0.4781], ["O", 0.3886, 0.2944, 0.8521], ["Hf", 0.0241, 0.2675, 0.5988], ["O", 0.1925, 0.063, 0.8523], ["O", 0.9614, 0.2327, 0.7197], ["O", 0.2644, 0.8013, 0.4812], ["Hf", 0.964, 0.0149, 0.6776], ["O", 0.9236, 0.8528, 0.8632], ["O", 0.0245, 0.8423, 0.6657], ["O", 0.7028, 0.9988, 0.5488], ["O", 0.8725, 0.3742, 0.9859], ["O", 0.9649, 0.5931, 0.8158], ["Ga", 0.2343, 0.2323, 0.8376], ["O", 0.339, 0.1281, 0.646], ["O", 0.1399, 0.6596, 0.8694], ["O", 0.5208, 0.9646, 0.6175], ["Hf", 0.3285, 0.7546, 0.6146], ["O", 0.9796, 0.5144, 0.7033], ["O", 0.0301, 0.2085, 0.9626], ["O", 0.364, 0.7842, 0.8109], ["O", 0.0669, 0.3933, 0.5511], ["Hf", 0.5705, 0.0915, 0.5752], ["O", 0.1235, 0.1303, 0.4466], ["O", 0.9519, 0.9976, 0.4788], ["Ga", 0.5116, 0.1523, 0.7757], ["O", 0.9683, 0.7355, 0.9457], ["O", 0.7456, 0.7171, 0.6044], ["O", 0.2069, 0.2735, 0.8984], ["Hf", 0.3686, 0.8899, 0.5204], ["O", 0.6988, 0.519, 0.9559], ["O", 0.454, 0.1546, 0.7185], ["O", 0.2934, 0.2719, 0.4776], ["O", 0.2049, 0.676, 0.6606], ["Hf", 0.8258, 0.1777, 0.7679], ["Ga", 0.5814, 0.6198, 0.6853], ["Ga", 0.2241, 0.0577, 0.6081], ["O", 0.6179, 0.5203, 0.8231], ["O", 0.4701, 0.5156, 0.4851], ["Ga", 0.469, 0.4213, 0.8279], ["O", 0.1912, 0.1861, 0.5709], ["O", 0.4426, 0.7496, 0.5533], ["O", 0.8036, 0.9603, 0.956], ["Hf", 0.2988, 0.9643, 0.8018], ["O", 0.908, 0.217, 0.5573], ["O", 0.8017, 0.5926, 0.8808], ["Hf", 0.8972, 0.3612, 0.5158], ["O", 0.6166, 0.8266, 0.7845], ["O", 0.8869, 0.369, 0.6346], ["O", 0.9745, 0.4551, 0.4703], ["O", 0.1401, 0.8626, 0.8116], ["O", 0.5461, 0.5736, 0.7407], ["O", 0.6041, 0.242, 0.6051], ["O", 0.3502, 0.3884, 0.5561], ["Hf", 0.6541, 0.8447, 0.6387], ["Ga", 0.5971, 0.9141, 0.838], ["O", 0.0629, 0.1033, 0.6322], ["O", 0.281, 0.605, 0.5784], ["Hf", 0.723, 0.8917, 0.7372], ["Ga", 0.0286, 0.9833, 0.8359], ["Hf", 0.9462, 0.6351, 0.7537], ["O", 0.8777, 0.7961, 0.7502], ["O", 0.2888, 0.463, 0.9591], ["Ga", 0.3113, 0.2329, 0.5323], ["O", 0.4906, 0.4827, 0.8924], ["O", 0.9735, 0.0885, 0.7931], ["Ga", 0.5593, 0.388, 0.6271], ["O", 0.2893, 0.1383, 0.7813], ["O", 0.4795, 0.9433, 0.4752], ["Hf", 0.9659, 0.6905, 0.8853], ["O", 0.6247, 0.1202, 0.4478], ["O", 0.489, 0.7176, 0.6469], ["O", 0.8084, 0.4803, 0.5497], ["O", 0.5378, 0.714, 0.9524], ["Hf", 0.7901, 0.5351, 0.6069], ["O", 0.783, 0.7924, 0.4798], ["O", 0.1278, 0.6172, 0.9871], ["O", 0.2868, 0.8926, 0.6579], ["Hf", 0.5169, 0.6749, 0.8025], ["Hf", 0.4467, 0.5535, 0.5447], ["Hf", 0.8446, 0.9164, 0.5195], ["Ga", 0.203, 0.4558, 0.577], ["Hf", 0.8072, 0.4873, 0.8253], ["O", 0.4715, 0.0207, 0.8178], ["Hf", 0.1259, 0.1976, 0.7525], ["O", 0.128, 0.6284, 0.4474], ["O", 0.4635, 0.2584, 0.955], ["O", 0.8197, 0.928, 0.6419], ["Hf", 0.6156, 0.6092, 0.9099], ["O", 0.9706, 0.0659, 0.8869], ["O", 0.7871, 0.5337, 0.7638], ["Ga", 0.0829, 0.555, 0.656], ["O", 0.1052, 0.0035, 0.7195], ["O", 0.1417, 0.4154, 0.6301], ["O", 0.2211, 0.0206, 0.954], ["O", 0.2117, 0.2893, 0.71], ["Ga", 0.6415, 0.4302, 0.7498], ["O", 0.7034, 0.0031, 0.8662], ["O", 0.9558, 0.6222, 0.6226], ["O", 0.634, 0.633, 0.4457], ["Ga", 0.8318, 0.9734, 0.8998], ["O", 0.8317, 0.0341, 0.7204], ["O", 0.6985, 0.7441, 0.693], ["Hf", 0.1753, 0.8294, 0.7054]]}, "definitions": "The barrier for holes is the channel's valence edge less the insulator's, and that for electrons is the insulator's conduction edge less the channel's. By our own rule, the glass's valence edge passes over one filled level for every 20 anions, which in oxides usually puts it 0.2 to 0.7 eV under the highest, and with nitrogen can put it further. Its conduction edge passes over up to as many empty levels that are spread over fewer than ten atoms.", "run_times": ["r²SCAN and HSE06 on the channel's crystal in our DFT code (8 atoms): 26 s on 16 vCPUs (Intel Xeon).", "melt, quench and vibrations of the glass with PET-MAD, 6 runs (112 atoms): 1,640 to 2,486 s each on 4 vCPUs (AMD EPYC).", "r²SCAN relaxation of the glass in our DFT code, 6 runs (112 atoms): 163 to 326 s each on 16 vCPUs (AMD EPYC, Intel Xeon).", "levels of the glass in our DFT code, once with HSE06 and twice with dielectric-dependent PBE0, 6 runs (112 atoms): 487 to 642 s each on 16 vCPUs (AMD EPYC).", "melt and quench of the insulator on the channel with PET-MAD, 10 runs (216 atoms): 595 to 1,636 s each on 16 vCPUs (AMD EPYC, Intel Xeon).", "r²SCAN relaxation of the stack in our DFT code, 10 runs (216 atoms): 131 to 555 s each on 16 vCPUs (AMD EPYC, Intel Xeon)."]}